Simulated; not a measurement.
{"formula": "LaNi4Zn8", "space_group": "I4/mmm", "property": "electric field gradients and quadrupole couplings", "method": {"name": "r²SCAN", "program": "our DFT code", "known_error": "In our tests on 74 crystals, 83 quadrupole couplings of various elements lay typically 10% from the measured ones, and within 25% four times in five, though small ones can be far off."}, "notes": ["The gradients are for atoms at rest. Vzz is the tensor's principal value of largest size. A coupling is the size of eQVzz/h, for the isotope's tabulated quadrupole moment Q (Stone, IAEA, INDC(NDS)-0833, 2021). A site's number counts its element's sites in the structure's order.", "The gradient at Ni is less sure than the known error says. In our repeats of gradients over 0.3 × 10²¹ V/m² that passed our other checks, our DFT code's and VASP's sizes differed by over a quarter at 17 of 48 sites of Ni and 12 of 44 of Ir, against 4% of all others."], "caution": "Some of these results are doubtful; see the notes after them.", "values": {"sites": {"La": {"Vzz_1e21_V_per_m2": 11.2, "asymmetry": 0.0, "Vzz_axis": "along c", "isotope": "139La", "quadrupole_coupling_size_MHz": 56.0, "highest_NQR_line_MHz": 12.0}, "Ni": {"Vzz_1e21_V_per_m2": -3.23, "asymmetry": 0.09, "isotope": "61Ni", "quadrupole_coupling_size_MHz": 12.6, "highest_NQR_line_MHz": 6.33}, "Zn1": {"Vzz_1e21_V_per_m2": -4.92, "asymmetry": 0.24, "isotope": "67Zn", "quadrupole_coupling_size_MHz": 14.5, "highest_NQR_line_MHz": 4.3}, "Zn2": {"Vzz_1e21_V_per_m2": -5.98, "asymmetry": 0.63, "isotope": "67Zn", "quadrupole_coupling_size_MHz": 17.6, "highest_NQR_line_MHz": 4.96}}}, "structure": {"cell": {"a": 8.615, "c": 4.99}, "sites": [["La", "2a", 0, 0, 0], ["Ni", "8f", 0.25, 0.25, 0.25], ["Zn", "8i", 0.347, 0, 0], ["Zn", "8j", 0.2683, 0.5, 0]], "relaxed_in": "r²SCAN", "starting_structure": "a calculated one from the Alexandria database"}, "ground_state": {"method": "r²SCAN", "program": "our DFT code", "energy_above_hull_meV_per_atom": 42, "magnetic_order": "none"}, "notes_on_the_results": {"notes": ["At Ni, Zn1 and Zn2, a coarser mesh of k-points may change the gradient by up to a quarter, or by 0.04 × 10²¹ V/m² where it is small."]}, "run_times": {"this_property": ["Our DFT code, r²SCAN single point with electric field gradients (13 atoms, 1,215 k-points): 15 s on 16 vCPUs (AMD EPYC).", "Our DFT code, r²SCAN single point with electric field gradients (13 atoms, 500 k-points): 32 s on 4 vCPUs (AMD EPYC).", "Together these used 6.1 vCPU-minutes."]}}